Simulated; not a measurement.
{"formula": "Ca2LaRu", "space_group": "Pnma", "property": "plasma frequency and Fermi velocity", "method": {"name": "r²SCAN", "program": "The DFT code and BoltzTraP2 26.3.1", "known_error": "In our tests on 28 metals, its plasma frequencies missed the measured ones by 13% in the median and were mostly too high, most of all in the magnets Fe and FeSn, at 1.7 and 2.6 times the measured."}, "notes": ["BoltzTraP2 interpolated the bands from 1260 irreducible k-points. The sums over the Fermi surface are at 300 K, without spin–orbit coupling. The plasma frequency is Drude's, unscreened. All electrons are taken to have one mean free path λ, which isn't calculated. Correlations that make electrons heavier are left out.", "These are the figures of the magnetic order that is given, and can change much with that order."], "caution": "The crystal's structure or ground state is in some doubt; see the notes after the results.", "values": {"plasma_frequency_eV": 1.94, "rms_fermi_velocity_1e5_m_per_s": 2.7, "resistivity_times_mean_free_path_1e-16_ohm_m2": 38.5, "lowest_plasma_frequency_eV": 1.63, "highest_plasma_frequency_eV": 2.19, "resistivity_times_mean_free_path_along_best_axis_1e-16_ohm_m2": 32.7, "resistivity_times_mean_free_path_along_worst_axis_1e-16_ohm_m2": 51.4, "spin_polarisation_of_current_percent": 4}, "structure": {"cell": {"a": 7.544, "b": 9.919, "c": 6.682}, "sites": [["Ca", "8d", 0.1668, 0.0716, 0.1706], ["La", "4c", 0.0668, 0.25, 0.649], ["Ru", "4c", 0.3557, 0.25, 0.511]], "relaxed_in": "r²SCAN", "starting_structure": "a calculated one from the Alexandria database"}, "ground_state": {"method": "r²SCAN", "program": "dft", "energy_above_hull_meV_per_atom": 0, "magnetic_order": "ferromagnetic"}, "notes_on_the_results": {"notes": ["The plasma frequency is 2.19 eV along b, 1.98 along c and 1.63 along a, with a root mean square of 1.94.", "The resistivity times λ is 32.7 × 10⁻¹⁶ Ω m² along b, 35.8 along c and 51.4 along a, with a harmonic mean of 38.5.", "The mean plasma frequency is 1.40 eV for the majority spin and 1.35 eV for the minority spin, which add in squares. In these sums the two spins have 0.38 and 0.25 states per eV and atom, with root-mean-square velocities of 2.50 and 2.98 × 10⁵ m/s. With one relaxation time, the current's spin polarisation is 4%, in favour of the majority spin.", "The remaining notes are on the crystal's structure and ground state.", "DFT often gives a metal weak moments that the real one lacks, so this one's may not be real."]}, "run_times": {"this_property": ["r²SCAN single point with band energies, 11 runs (16 atoms, 180 k-points, spin-polarised): from 87 s (bands at 36 k-points) to 4.8 min (bands at 420 k-points) on 16 vCPUs, summing to 28 min.", "BoltzTraP2, band interpolation and Boltzmann transport, 5 runs (16 atoms): from 3 s (18 bands, 36 irreducible k-points) to 13 s (19 bands, 1,260 irreducible k-points) on 4 vCPUs (AMD EPYC), summing to 26 s.", "Together these used 7.4 vCPU-hours."]}}